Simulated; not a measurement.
{"formula": "Cd4Te2SeS", "space_group": "I-42m", "property": "lattice thermal conductivity", "of": {"temperature_K": 600}, "method": {"name": "the phonons' Boltzmann equation with three-phonon, four-phonon and isotope scattering, and wave-like tunnelling between branches, on forces from r²SCAN+rVV10", "program": "The DFT code, phono3py 4.13 and FourPhonon 1.3, with our own scripts for the force constants", "known_error": "In our tests near 300 K, some in PBEsol, crystals that were too anharmonic for this method or had imaginary modes came out at 0.3 to 4 times the measured value."}, "notes": ["Te and Se are ordered here on sites with like surroundings, over which a real sample may mix them at random. The conductivity is the ordered model's. Scattering by disorder is left out, so the disordered alloy's may be several times lower, above all where it mixes unlike masses.", "Wavevectors q are in the reciprocal axes of the conventional cell.", "The values leave out spin–orbit coupling.", "The remaining notes are on the crystal's structure and ground state.", "Without spin–orbit coupling, a narrow gap in r²SCAN+rVV10 of a compound of Sb, Te, Hg or Tl can be too wide as well as too narrow.", "With spin–orbit coupling a gap in r²SCAN+rVV10 is usually too narrow, so it needn't be nearer the real one than the gap without."], "caution": "Some of these results are doubtful; see the notes after them.", "structure": {"cell": {"a": 6.262, "c": 12.422}, "sites": [["Cd", "8i", 0.2426, 0.2426, 0.3871], ["Te", "4d", 0, 0.5, 0.25], ["Se", "2a", 0, 0, 0], ["S", "2b", 0, 0, 0.5]], "relaxed_in": "r²SCAN+rVV10", "starting_structure": "a calculated one from the Alexandria database"}, "values": {"conductivity_W_per_m_K": null}, "ground_state": {"method": "r²SCAN+rVV10", "program": "dft", "energy_above_hull_meV_per_atom": 26, "magnetic_order": "none"}, "notes_on_the_results": {"notes": ["The conductivity isn't settled, since in displacements as large as thermal motion's at 600 K the cubic forces are 34.1% of the harmonic ones, and we trust force constants of the lattice at rest only up to 30%. Its phonons' widths are on average 7.4% of their frequencies. The fitted force constants give no imaginary phonon.", "The solution itself came to 1.39 W/(m K), as a mean over directions. That and the figures below may be far off, and count as no values. In our tests, crystals that were too anharmonic mostly came out at 0.4 to 0.9 times their measured conductivities, but CuI at 4 times. The force constants were fitted to the forces in 140 randomly displaced supercells, with Born charges found by perturbation theory with r²SCAN.", "By direction, the solution came to 1.46 W/(m K) in the plane of a and b, and 1.25 along c.", "The heat capacity is 1.35 MJ/(m³ K). In displacements as large as classical thermal motion's, the cubic forces are 34% of the harmonic ones. The strongest bonds set that figure, which says little of a loosely held atom. Over all the modes, most of which carry little heat, the phonons' widths are on average 7.4% of their frequencies, and would be 3.9% without four-phonon scattering. Four-phonon collisions make 40% of the scattering of those that carry the heat.", "Half of the heat is carried by phonons below 22 cm⁻¹, and nine tenths below 69, in a spectrum that reaches 269 and whose widest gap runs from 182 to 251. Half is carried by free paths of over 45 nm, in modes that hold 0.58% of the heat capacity. Half is carried by phonons that are faster than 1.7 km/s, and half by those that live longer than 25 ps. These medians follow whichever modes still carry the heat, so more scattering can raise them.", "By frequency, in steps of 10 cm⁻¹ from zero, the shares of the heat are 13, 31, 26, 9, 6, 3, 3, 2, 3 and 2%, with 4% above 100. By branch, counted from the lowest at each wavevector, the first 6 carry 29, 28, 20, 1, 2 and 3%, and the other 18 together 18%.", "These are the 8 modes with the largest shares of the heat on this mesh of 1,210 wavevectors, each with its number of equivalent wavevectors, its frequency, speed and lifetime, and their joint share: branch 3 at q = (1/11, 0, 0), ×4, 16 cm⁻¹, 3.3 km/s, 73 ps, 6.3%; branch 3 at q = (0, 0, 1/5), ×2, 18 cm⁻¹, 3.2 km/s, 88 ps, 4.2%; branch 3 at q = (1/11, 1/11, 0), ×4, 24 cm⁻¹, 3.4 km/s, 48 ps, 3.9%; branch 2 at q = (1/11, 0, 0), ×4, 9 cm⁻¹, 1.7 km/s, 160 ps, 3.6%; branch 1 at q = (1/11, 0, 0), ×4, 8 cm⁻¹, 1.7 km/s, 160 ps, 3.5%; branch 2 at q = (1/11, 0, 1/5), ×8, 15 cm⁻¹, 1.9 km/s, 56 ps, 2.9%; branch 3 at q = (1/11, 0, 1/5), ×8, 25 cm⁻¹, 3.3 km/s, 16 ps, 2.5%; branch 1 at q = (2/11, 1/11, 1/5), ×16, 17 cm⁻¹, 1.7 km/s, 38 ps, 2.4%. The modes nearest Γ also stand for the longer waves that the mesh misses, so their shares, and those of the lowest frequencies, depend on the mesh. The four-phonon rates are sampled at random, so the lifetime and share of a mode that is scattered mostly that way can be far off.", "It would be 83% higher without four-phonon scattering, the same with one isotope of each element, and 1% lower by relaxation times, which treat every collision as resisting the flow. The rise without four-phonon scattering is more than those collisions' share suggests, partly since it rests on modes with little other scattering, which are sampled coarsely. Tunnelling between modes gives 10% of it, or 0.14 W/(m K), which is left out of the shares of the heat above. Our own correction for the longest sound waves, which phono3py's mesh samples poorly, gives 13% of the conductivity. In grains of 100 nm, whose walls scatter every phonon, it is 0.94 W/(m K), or 68% as much. Of the heat in those grains, tunnelling aside, half is carried below 28 cm⁻¹ and nine tenths below 85, and the lowest three branches carry 64%. With the bulk crystal's tunnelling, the conductivity within such a grain is 1.00 W/(m K) along a, 1.00 along b and 0.82 along c. Tunnelling isn't calculated again for the mean values without four-phonon scattering, with one isotope of each element and in grains, but is held at 0.14 W/(m K).", "By the fitted force constants, the lowest optical mode at Γ is 37 cm⁻¹, moving the atoms mostly perpendicular to c, with 71% of its kinetic energy on Cd, 17% on Te and 11% on Se; and the lowest mode of the waves that double the cell, at q = (1/2, 1/2, 0), is 27 cm⁻¹, moving the atoms mostly perpendicular to c, with 51% of its kinetic energy on Cd and 49% on Te. Under 40 cm⁻¹ the fit can be off by tens of cm⁻¹, and can hide a weak instability.", "At 600 K its phonons are strongly damped. Heat then also shifts their frequencies, which is left out, and can change the value by a third or more.", "A separate calculation of its harmonic spectrum, by frozen waves, found no imaginary mode at its own wavevectors."]}, "run_times": {"this_property": ["Drawing of randomly displaced supercells: 1 s on 4 vCPUs (AMD EPYC).", "r²SCAN+rVV10 single point, 128 runs: from 9 s (24 atoms, 12 k-points) to 48 s (40 atoms, 16 k-points) on 16 vCPUs (AMD EPYC), summing to 37 min.", "r²SCAN+rVV10 single point, 16 runs (24 atoms, 9 k-points): 25 to 32 s each on 4 vCPUs (AMD EPYC), summing to 7.9 min.", "r²SCAN DFPT permittivity and Born charges with their ground state (8 atoms, 5×5×5 k-mesh, 9×9×9 k-mesh for the density and further k-points of its own for the field's response): 2.9 min on 4 vCPUs (Intel Xeon 6975P-C).", "phono3py and FourPhonon, phonon Boltzmann transport with three-phonon scattering and randomly sampled four-phonon processes, after a fit of force constants to given forces (8 atoms, 1,210 three-phonon q-points): 2.2 min on 16 vCPUs (AMD EPYC).", "Together these used 11 vCPU-hours."]}}